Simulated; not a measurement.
{"formula": "Ba2InAlSe5", "space_group": "Cmc2_1", "property": "surface energy and band edges", "of": {"face": "(0 1 0)", "termination": "In, with Se at 0.13 Å beneath it as cut"}, "method": {"name": "r²SCAN+rVV10 on a slab, with HSE06 for the band edges that are marked so", "program": "dft", "known_error": "In our tests on ten faces, ionisation energies were on average 0.4 eV off in HSE06 and 0.8 in r²SCAN, and up to 1.1 and 1.7 too low (MgO), and seven faces' affinities 0.3 and 0.4 eV off on average, and up to 0.9 and 1.2; the surface energy is untested."}, "notes": ["The band edges are the crystal's own, and leave out the face's states in the gap.", "The cut breaks 7.6 Ba–Se (3.30 to 3.88 Å) and 3.8 In–Se (2.60 Å) bonds per nm², for the two new faces together.", "The slab is bare and stoichiometric. A learned potential (PET-OMat) chose its cut and starting positions, from which r²SCAN+rVV10 relaxed it, with its middle held. A reconstruction may have been missed.", "The remaining notes are on the crystal's structure and ground state.", "The gap in r²SCAN+rVV10 is typically 20 to 30% too narrow, by our tests."], "values": {"surface_energy_J_per_m2": 0.57, "ionisation_energy_eV": 5.91, "electron_affinity_eV": 4.32, "ionisation_energy_hse06_eV": 6.21, "electron_affinity_hse06_eV": 4.16, "gap_at_face_eV": 1.04, "filled_surface_states_above_valence_top_eV": 0.55, "tensile_surface_stress_averaged_over_directions_N_per_m": 0.0, "outer_atoms_move_out_from_slab_middle_A": {"In": -0.76}}, "structure": {"cell": {"a": 4.104, "b": 19.364, "c": 12.904}, "sites": [["Ba", "4a", 0, 0.1153, 0], ["Ba", "4a", 0, 0.1228, 0.3786], ["In", "4a", 0, 0.2214, 0.659], ["Al", "4a", 0, 0.436, 0.2401], ["Se", "4a", 0, 0.0472, 0.638], ["Se", "4a", 0, 0.2855, 0.0193], ["Se", "4a", 0, 0.3163, 0.2999], ["Se", "4a", 0, 0.3543, 0.6879], ["Se", "4a", 0, 0.4957, 0.3986]], "relaxed_in": "r²SCAN+rVV10", "starting_structure": "a calculated one from the Alexandria database", "slab": {"atoms": 54, "thickness_A": 29.0, "surface_cell": {"a": 4.1, "b": 12.9, "gamma": 90.0}}}, "ground_state": {"method": "r²SCAN+rVV10", "program": "dft", "energy_above_hull_meV_per_atom": 35, "magnetic_order": "none"}, "notes_on_the_results": {"notes": ["Another cut of this face gives 0.57 J/m²."]}, "run_times": {"this_property": ["The learned potential PET-OMat, first guess at the structure, which DFT may not use (18 atoms): 11 s on 4 vCPUs (AMD EPYC).", "The learned potential PET-OMat, screening and relaxations of candidate slabs, 5 runs (at most 128 atoms): from 46 s (1 face) to 5.0 min (14 faces) on 16 vCPUs, summing to 11 min.", "r²SCAN+rVV10 relaxation in a fixed cell, 8 runs (cell with vacuum): from 46 s (36 atoms, 8 k-points, 7 steps) to 4.0 min (108 atoms, 2 k-points, 7 steps) on 16 vCPUs, summing to 16 min.", "r²SCAN+rVV10 single point, 17 runs: from 16 s (36 atoms, 8 k-points, cell with vacuum) to 6.3 min (36 atoms, 84 k-points, cell with vacuum) on 16 vCPUs, summing to 22 min.", "r²SCAN+rVV10 single point, 5 runs: from 21 s (18 atoms, 28 k-points) to 44 s (18 atoms, 48 k-points) on 4 vCPUs (Intel Xeon), summing to 2.8 min.", "r²SCAN+rVV10 single point with band energies, 4 runs (cell with vacuum): from 2.1 min (54 atoms, 21 k-points, bands at 21 k-points) to 20 min (162 atoms, 4 k-points, bands at 9 k-points) on 16 vCPUs, summing to 29 min.", "r²SCAN+rVV10 single point with band energies, 2 runs (18 atoms, 20 k-points, bands at 1 k-point): 23 s each on 4 vCPUs (Intel Xeon).", "HSE06 single point with band energies (18 atoms, 20 k-points, bands at 2 k-points): 43 s on 16 vCPUs (AMD EPYC).", "HSE06 single point, 4 runs (cell with vacuum): from 1.9 min (36 atoms, 3 k-points) to 2.2 min (54 atoms, 2 k-points) on 16 vCPUs, summing to 8.3 min.", "Together these used 23 vCPU-hours.", "These runs were for 6 cuts of its faces together."]}}